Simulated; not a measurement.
{"formula": "Cs5TlI6", "space_group": "C2/m", "property": "orbital make-up of the electronic states", "method": {"name": "r²SCAN+rVV10, with Löwdin's projections of the states", "program": "our DFT code", "known_error": "In our tests on 61 crystals, our DFT code and VASP agreed within 0.05 eV on a centre and 1 point on a share nine times in ten, but another choice of orbitals often changes a share by 10 to 60% of itself, and typically moves a centre by 0.1 eV, or by 0.3 for an early metal's d and 0.7 for a metal's p."}, "notes": ["Our DFT code projects the states on free atoms' orbitals, made orthogonal by Löwdin's method, and our own script averages over energy, so counts and shares are approximate.", "A shell's centre is the mean energy of the middle 80% of its filled states, over all its element's atoms, and its marks are the means around their 10% and 90% points. Its count includes its share of the bonds, so a formally empty shell has one too.", "Energies are from the valence-band top, and states are counted down to −17 eV. A shell may have gaps between its marks, so its centre is a mean and needn't be a level. Weight in a distant band can pull a mark far out, and the centre too.", "The shares of the highest filled and the lowest empty state are means over any states that are degenerate with them. Those within 0.3 eV can differ, since a flatter band nearby can outweigh that state.", "The empty d shell of Cs isn't projected on, so the other atoms' shares take in part of that weight.", "These states are calculated without spin–orbit coupling, which would split Cs 5p, I 5p and Tl 6p.", "The remaining notes are on the crystal's structure and ground state.", "Without spin–orbit coupling, the gap in r²SCAN+rVV10 of a halide of Tl or Pb is typically about 10% too narrow.", "With spin–orbit coupling a gap in r²SCAN+rVV10 is usually too narrow, so it needn't be nearer the real one than the gap without."], "caution": "Some of these results are doubtful; see the notes after them.", "values": {"filled_shells": {"Cs 5p": {"electrons_per_atom": 6.0, "centre_eV": -7.18, "lower_mark_eV": -7.3, "upper_mark_eV": -7.1}, "Tl 6s": {"electrons_per_atom": 2.0, "centre_eV": -3.6, "lower_mark_eV": -4.0, "upper_mark_eV": -0.1}, "Tl 6p": {"electrons_per_atom": 0.9, "centre_eV": null, "lower_mark_eV": null, "upper_mark_eV": -0.9}, "I 5p": {"electrons_per_atom": 5.7, "centre_eV": -0.71, "lower_mark_eV": -1.1, "upper_mark_eV": -0.4}}, "shares_within_0.3_eV_of_the_valence_band_top_percent": {"I 5p": 79, "Tl 6s": 18, "the rest": 3}, "shares_within_0.3_eV_of_the_conduction_band_bottom_percent": {"Tl 6p": 46, "I 5p": 7, "the rest": 47}, "shares_of_the_highest_filled_state_percent": {"I 5p": 80, "Tl 6s": 18, "the rest": 2}, "shares_of_the_lowest_empty_state_percent": {"Tl 6p": 45, "I 5p": 7, "the rest": 48}}, "structure": {"cell": {"a": 9.25, "b": 16.014, "c": 9.242, "beta": 109.54}, "sites": [["Cs", "2a", 0, 0, 0], ["Cs", "4g", 0, 0.3279, 0], ["Cs", "4h", 0, 0.1648, 0.5], ["Tl", "2d", 0, 0.5, 0.5], ["I", "4i", 0.2666, 0, 0.7441], ["I", "8j", 0.2368, 0.3417, 0.738]], "relaxed_in": "r²SCAN+rVV10", "starting_structure": "a calculated one from the Alexandria database"}, "ground_state": {"method": "r²SCAN+rVV10", "program": "our DFT code", "energy_above_hull_meV_per_atom": 47, "magnetic_order": "none"}, "notes_on_the_results": {"notes": ["Part of Tl 6p lies far down, among the s bands, which pull its lower mark down to −11.0 eV, and can pull its centre too, which comes out at −2.26 eV, so neither is given as a value.", "The highest energy at which Cs 5p holds most of the states is −7.05 eV, and the next band begins 3.00 eV above that.", "The rest of the states lies in shells that aren't named, such as most elements' outer s, or in no orbital, as between the atoms. At the conduction-band bottom it is so large that the named shells are a poor description. Most metals' empty p shells aren't projected on, so their neighbours' counts and shares take in part of that weight."]}, "run_times": {"this_property": ["Our DFT code, r²SCAN+rVV10 single point with density of states (12 atoms, 48 k-points, 448-point k-mesh for the density of states): 94 s on 16 vCPUs (Intel Xeon)."]}}